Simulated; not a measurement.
{"material": "amorphous Ga₀.₆Zn₀.₄O₁.₃ on Si", "family": "amorphous insulators on silicon, germanium and other cubic channels", "design": {"channel": "Si", "host": "Ga", "guest": "Zn", "share": 0.4, "nitrogen": 0}, "what": "one periodic stack of amorphous Ga₀.₆Zn₀.₄O₁.₃ and Si(001), with two interfaces", "formula": "Ga36Zn24O94Si88", "method": "A stack is periodic, with two abrupt interfaces on Si(001), and has no native oxide, interlayer, hydrogen or fixed charge. The insulator has just enough extra anions to take the electrons of the faces' cut bonds. The insulator was melted and quenched between the faces by the learned potential PET-MAD, with every mass set to 25 u, under restraints that keep the channel whole, its back bonds free of anions, the anions apart and the film unpolarised. Then r²SCAN relaxed it for up to about eight steps at one k-point, with the channel's inner planes held, and lined up the two sides by the potentials at their atoms. The insulator's edges are medians over 6 cells of the glass alone, which PET-MAD quenched and r²SCAN relaxed. They are from PBE0 with 1/ε∞ of exact exchange, in one snapshot of PET-MAD's zero-point and 300 K vibrations. The channel's edges are HSE06's at r²SCAN's lattice, with the valence edge raised as spin–orbit coupling raises r²SCAN's. The code is our DFT code, but for the channel's lattice and spin–orbit shift and the glass's ε∞, which are VASP's.", "check_against_measurements": {"summary": "This method failed its check, against internal photoemission from one group on 12 channels and photoemission from seven groups on silicon. Between channels, a change in the insulator's conduction edge over the channel's valence edge was 0.68 eV off (root mean square), where 0.5 was allowed and predicting no change gives 0.70. A change of insulator was 0.69 eV off for electrons, against 0.64, and 0.87 for holes, against 0.92. Without silica, both were about twice as far off as predicting no change. Against internal photoemission, the conduction edges of insulators other than silica lay 0.5 eV too low on silicon, on average, and 0.5 eV too high on germanium. Barriers for holes were 0.7 eV too high on average, and Al₂O₃'s and HfO₂'s on silicon 0.9 to 2.3 eV too high. Nine of the alloy channels weren't compared, SiGe among them. The channel's gap, which the barrier for electrons subtracts, is unchecked, as are the density, the permittivity and the bonds.", "properties": {}}, "caveats": ["The potential feels no long-range field, and it sets where the ions near the interface end up, and so the interface's dipole. Melting eight pairs again in r²SCAN moved their mean barriers by up to 0.7 eV, and the standard errors leave that out.", "A stack has a gap if r²SCAN gives it over 0.3 eV at its one k-point. The others are averaged in, and the mean is unsound if they are the majority.", "By our own rule, a cell is partly crystallised if its cations' strongest Bragg peak is over half a perfect crystal's. Glassy ones have 0.15 to 0.4 of it, and some lie between.", "The hybrid's gaps of these glasses can miss those of real films by about 2 eV either way. Silica's is 9.9 eV against a measured 8.9 (Afanas'ev and Stesmans, 2000)."], "this_stack": {"electron_barrier_ev": null, "hole_barrier_ev": null, "r2scan_gap_at_one_k_point_ev": 0.021}, "mean_of_all_stacks": {"electron_barrier_ev": null, "hole_barrier_ev": null, "percent_with_a_gap": 30.0}, "partly_crystallised": false, "strongest_bragg_peak_of_the_cations": 0.2, "mean_atom_of_the_channel_faces": {"bonds_to_insulator_anions": 2.062, "bonds_to_insulator_cations": 0.062, "bonds_along_the_face": 0.0, "share_with_under_four_bonds": 0.0}, "largest_force_left_ev_angstrom": 0.101, "quench_ps": 15.6, "structure_from_learned_potential": {"lattice_angstrom": [[10.88, 0.0, 0.0], [0.0, 10.88, 0.0], [0.0, 0.0, 32.27]], "sites_fractional": [["Si", 0.0261, 0.033, 0.4219], ["Si", 0.2462, 0.2255, 0.4224], ["Si", 0.9819, 0.468, 0.4276], ["Si", 0.2664, 0.7664, 0.42], ["Si", 0.4661, 0.9793, 0.4287], ["Si", 0.7666, 0.2699, 0.4194], ["Si", 0.5299, 0.502, 0.4231], ["Si", 0.729, 0.7254, 0.4219], ["Si", 0.1282, 0.37, 0.3828], ["Si", 0.3756, 0.1159, 0.3786], ["Si", 0.1252, 0.8795, 0.38], ["Si", 0.378, 0.6167, 0.3828], ["Si", 0.6286, 0.3725, 0.3761], ["Si", 0.8811, 0.1309, 0.3786], ["Si", 0.6223, 0.8789, 0.3845], ["Si", 0.882, 0.6204, 0.3831], ["Si", 0.004, 0.2543, 0.3368], ["Si", 0.249, 0.998, 0.336], ["Si", 0.9997, 0.7501, 0.3391], ["Si", 0.2495, 0.4982, 0.3394], ["Si", 0.4986, 0.2462, 0.3373], ["Si", 0.7497, 0.0001, 0.3396], ["Si", 0.5005, 0.7496, 0.3396], ["Si", 0.7544, 0.5036, 0.3371], ["Si", 0.125, 0.125, 0.295], ["Si", 0.375, 0.375, 0.295], ["Si", 0.125, 0.625, 0.295], ["Si", 0.375, 0.875, 0.295], ["Si", 0.625, 0.125, 0.295], ["Si", 0.875, 0.375, 0.295], ["Si", 0.625, 0.625, 0.295], ["Si", 0.875, 0.875, 0.295], ["Si", 0.0, 0.0, 0.2529], ["Si", 0.25, 0.25, 0.2529], ["Si", 0.0, 0.5, 0.2529], ["Si", 0.25, 0.75, 0.2529], ["Si", 0.5, 0.0, 0.2529], ["Si", 0.75, 0.25, 0.2529], ["Si", 0.5, 0.5, 0.2529], ["Si", 0.75, 0.75, 0.2529], ["Si", 0.125, 0.375, 0.2107], ["Si", 0.375, 0.125, 0.2107], ["Si", 0.125, 0.875, 0.2107], ["Si", 0.375, 0.625, 0.2107], ["Si", 0.625, 0.375, 0.2107], ["Si", 0.875, 0.125, 0.2107], ["Si", 0.625, 0.875, 0.2107], ["Si", 0.875, 0.625, 0.2107], ["Si", 0.0, 0.25, 0.1686], ["Si", 0.25, 0.0, 0.1686], ["Si", 0.0, 0.75, 0.1686], ["Si", 0.25, 0.5, 0.1686], ["Si", 0.5, 0.25, 0.1686], ["Si", 0.75, 0.0, 0.1686], ["Si", 0.5, 0.75, 0.1686], ["Si", 0.75, 0.5, 0.1686], ["Si", 0.125, 0.125, 0.1264], ["Si", 0.375, 0.375, 0.1264], ["Si", 0.125, 0.625, 0.1264], ["Si", 0.375, 0.875, 0.1264], ["Si", 0.625, 0.125, 0.1264], ["Si", 0.875, 0.375, 0.1264], ["Si", 0.625, 0.625, 0.1264], ["Si", 0.875, 0.875, 0.1264], ["Si", 0.9973, 0.0023, 0.083], ["Si", 0.2488, 0.2519, 0.0832], ["Si", 0.999, 0.5, 0.0825], ["Si", 0.2582, 0.7425, 0.0862], ["Si", 0.5009, 0.9997, 0.0843], ["Si", 0.7497, 0.2512, 0.0829], ["Si", 0.5021, 0.498, 0.0823], ["Si", 0.7531, 0.7505, 0.0821], ["Si", 0.1242, 0.3743, 0.0392], ["Si", 0.3766, 0.1264, 0.043], ["Si", 0.1317, 0.8676, 0.0485], ["Si", 0.381, 0.6268, 0.0398], ["Si", 0.6266, 0.3748, 0.0382], ["Si", 0.8735, 0.1305, 0.0386], ["Si", 0.6266, 0.8793, 0.0407], ["Si", 0.8764, 0.6239, 0.0378], ["Si", 0.9722, 0.2811, 0.9953], ["Si", 0.2593, 0.9825, 0.0066], ["Si", 0.037, 0.7326, 0.0025], ["Si", 0.2373, 0.5182, 0.9992], ["Si", 0.5141, 0.2299, 0.9975], ["Si", 0.7265, 0.0248, 0.9971], ["Si", 0.522, 0.7391, 0.9972], ["Si", 0.7484, 0.4995, 0.9935], ["O", 0.464, 0.8435, 0.6592], ["Zn", 0.1146, 0.3146, 0.6183], ["Zn", 0.1859, 0.6085, 0.5961], ["O", 0.943, 0.3317, 0.6024], ["Ga", 0.0884, 0.8408, 0.7676], ["Ga", 0.5893, 0.1296, 0.7526], ["Zn", 0.4346, 0.8646, 0.5974], ["O", 0.9699, 0.721, 0.7551], ["Ga", 0.8459, 0.2876, 0.7318], ["Zn", 0.8045, 0.103, 0.4908], ["O", 0.7982, 0.5464, 0.5352], ["O", 0.9969, 0.8123, 0.9625], ["O", 0.7229, 0.1724, 0.8858], ["O", 0.4661, 0.2748, 0.9512], ["O", 0.8746, 0.0527, 0.6081], ["O", 0.1364, 0.1277, 0.4368], ["O", 0.2506, 0.1955, 0.9098], ["O", 0.7009, 0.3608, 0.8307], ["O", 0.3561, 0.8988, 0.9817], ["Zn", 0.6437, 0.6128, 0.677], ["O", 0.216, 0.1316, 0.7452], ["O", 0.5477, 0.9151, 0.554], ["Ga", 0.9416, 0.5951, 0.6523], ["Ga", 0.3329, 0.3437, 0.9139], ["O", 0.8332, 0.8046, 0.5887], ["Zn", 0.9861, 0.6474, 0.842], ["Ga", 0.5005, 0.1138, 0.6505], ["Zn", 0.8384, 0.3782, 0.5407], ["O", 0.7893, 0.9188, 0.8505], ["Ga", 0.4443, 0.654, 0.8524], ["O", 0.1959, 0.7169, 0.4594], ["O", 0.1944, 0.5508, 0.7437], ["Zn", 0.1942, 0.5815, 0.9114], ["O", 0.0077, 0.2398, 0.9476], ["O", 0.1373, 0.6269, 0.9848], ["O", 0.7705, 0.7415, 0.9068], ["O", 0.6161, 0.07, 0.8092], ["O", 0.4824, 0.5496, 0.6634], ["O", 0.9457, 0.9938, 0.462], ["Zn", 0.3975, 0.901, 0.9243], ["O", 0.407, 0.5509, 0.8072], ["Ga", 0.3963, 0.4176, 0.6377], ["O", 0.0044, 0.5983, 0.5996], ["Ga", 0.9561, 0.1701, 0.5765], ["O", 0.0369, 0.5065, 0.4719], ["O", 0.2159, 0.7689, 0.7987], ["O", 0.4476, 0.4545, 0.5793], ["O", 0.2233, 0.4498, 0.6268], ["O", 0.7063, 0.3408, 0.5851], ["O", 0.8888, 0.2167, 0.5275], ["O", 0.4784, 0.9816, 0.7466], ["Ga", 0.3562, 0.0854, 0.7702], ["O", 0.6313, 0.6252, 0.9892], ["O", 0.4872, 0.2745, 0.6299], ["Ga", 0.5142, 0.844, 0.7154], ["O", 0.9795, 0.1812, 0.7388], ["O", 0.5119, 0.2058, 0.5347], ["Zn", 0.7197, 0.9638, 0.5762], ["Ga", 0.544, 0.3132, 0.5765], ["O", 0.2469, 0.9487, 0.8914], ["O", 0.8159, 0.6128, 0.8288], ["O", 0.8092, 0.2578, 0.6753], ["O", 0.3726, 0.8639, 0.4351], ["O", 0.228, 0.4358, 0.8772], ["O", 0.8796, 0.3973, 0.9829], ["Ga", 0.8408, 0.4496, 0.8181], ["Ga", 0.799, 0.3681, 0.6312], ["O", 0.2997, 0.6999, 0.8798], ["O", 0.1547, 0.2324, 0.8232], ["Ga", 0.119, 0.1082, 0.9312], ["O", 0.6923, 0.2067, 0.4579], ["O", 0.619, 0.127, 0.9839], ["O", 0.5268, 0.0014, 0.8936], ["Ga", 0.2131, 0.0539, 0.6124], ["Ga", 0.0218, 0.0623, 0.6995], ["O", 0.8827, 0.4323, 0.7604], ["O", 0.0583, 0.975, 0.8022], ["O", 0.7672, 0.9537, 0.5191], ["Zn", 0.653, 0.5581, 0.4999], ["Zn", 0.444, 0.3629, 0.8112], ["Ga", 0.9458, 0.9761, 0.8475], ["Ga", 0.2042, 0.825, 0.8565], ["Zn", 0.6281, 0.8236, 0.5098], ["O", 0.5159, 0.7655, 0.9461], ["O", 0.3629, 0.6993, 0.5992], ["O", 0.003, 0.0601, 0.8935], ["O", 0.1078, 0.1673, 0.6643], ["O", 0.357, 0.0147, 0.8211], ["Ga", 0.3151, 0.6438, 0.7691], ["O", 0.2389, 0.5877, 0.5382], ["O", 0.636, 0.0571, 0.6205], ["Ga", 0.7562, 0.0936, 0.6607], ["Ga", 0.4553, 0.0462, 0.534], ["Zn", 0.7208, 0.7534, 0.8448], ["O", 0.2875, 0.4713, 0.9536], ["O", 0.4622, 0.3195, 0.8717], ["Ga", 0.9371, 0.8928, 0.6235], ["Zn", 0.8985, 0.2074, 0.8936], ["O", 0.9032, 0.1445, 0.8241], ["O", 0.3376, 0.2717, 0.4576], ["Ga", 0.1229, 0.6276, 0.4987], ["O", 0.5403, 0.7916, 0.8356], ["O", 0.3332, 0.0905, 0.6582], ["Zn", 0.8435, 0.804, 0.7138], ["O", 0.0114, 0.599, 0.9052], ["Ga", 0.643, 0.6525, 0.9293], ["O", 0.1538, 0.0541, 0.9813], ["Ga", 0.1955, 0.4968, 0.6876], ["Zn", 0.5482, 0.1792, 0.9055], ["Zn", 0.9065, 0.4614, 0.9215], ["O", 0.7339, 0.4971, 0.9391], ["O", 0.6108, 0.1098, 0.6954], ["O", 0.2183, 0.6598, 0.6645], ["O", 0.3401, 0.0086, 0.5761], ["O", 0.3068, 0.3607, 0.6914], ["Zn", 0.1322, 0.808, 0.6734], ["O", 0.4006, 0.7184, 0.7266], ["Zn", 0.7162, 0.9816, 0.9017], ["Ga", 0.1031, 0.3809, 0.8455], ["O", 0.539, 0.4397, 0.4697], ["Ga", 0.9365, 0.7544, 0.9153], ["O", 0.0482, 0.5101, 0.8109], ["O", 0.5329, 0.669, 0.5222], ["O", 0.4528, 0.2302, 0.77], ["O", 0.7577, 0.7602, 0.4703], ["Ga", 0.0192, 0.5491, 0.7527], ["O", 0.1084, 0.9198, 0.6255], ["O", 0.106, 0.921, 0.7176], ["O", 0.126, 0.1688, 0.5816], ["O", 0.487, 0.0334, 0.4756], ["Ga", 0.0491, 0.1464, 0.7895], ["O", 0.0011, 0.7301, 0.5214], ["O", 0.8661, 0.3725, 0.4375], ["O", 0.7797, 0.9707, 0.9552], ["O", 0.9474, 0.7604, 0.6659], ["Ga", 0.8953, 0.6659, 0.5605], ["O", 0.7841, 0.5265, 0.6537], ["O", 0.938, 0.3732, 0.8673], ["Ga", 0.2511, 0.2013, 0.6946], ["Ga", 0.3865, 0.6914, 0.6605], ["O", 0.8707, 0.9841, 0.6855], ["O", 0.0218, 0.5002, 0.6922], ["Zn", 0.6194, 0.415, 0.8803], ["Zn", 0.9019, 0.8527, 0.4942], ["O", 0.6285, 0.6149, 0.4319], ["Ga", 0.5154, 0.9617, 0.8368], ["Zn", 0.5069, 0.258, 0.4754], ["O", 0.0258, 0.8106, 0.8646], ["O", 0.6693, 0.7617, 0.7097], ["Ga", 0.7353, 0.1857, 0.8245], ["Ga", 0.4076, 0.6022, 0.5522], ["O", 0.5565, 0.5777, 0.8861], ["Zn", 0.2594, 0.1091, 0.8587], ["O", 0.7285, 0.2199, 0.7639]]}, "structure_after_r2scan": {"lattice_angstrom": [[10.88, 0.0, 0.0], [0.0, 10.88, 0.0], [0.0, 0.0, 32.27]], "sites_fractional": [["Si", 0.0242, 0.0358, 0.422], ["Si", 0.2439, 0.2273, 0.4221], ["Si", 0.9778, 0.4717, 0.4264], ["Si", 0.2631, 0.7696, 0.4203], ["Si", 0.4648, 0.9804, 0.4274], ["Si", 0.7638, 0.2732, 0.4187], ["Si", 0.5272, 0.5046, 0.4225], ["Si", 0.726, 0.7272, 0.4216], ["Si", 0.1257, 0.3724, 0.3829], ["Si", 0.3744, 0.1181, 0.3784], ["Si", 0.1225, 0.8811, 0.3801], ["Si", 0.3741, 0.6181, 0.3833], ["Si", 0.6256, 0.3745, 0.3756], ["Si", 0.8788, 0.1319, 0.3787], ["Si", 0.6209, 0.8804, 0.384], ["Si", 0.8795, 0.6235, 0.3827], ["Si", 0.0036, 0.2542, 0.337], ["Si", 0.2484, 0.998, 0.3363], ["Si", 0.9998, 0.7508, 0.3387], ["Si", 0.2486, 0.4984, 0.3393], ["Si", 0.4981, 0.2462, 0.3369], ["Si", 0.7497, 0.0005, 0.3393], ["Si", 0.499, 0.7491, 0.3397], ["Si", 0.7539, 0.5041, 0.337], ["Si", 0.125, 0.125, 0.295], ["Si", 0.375, 0.375, 0.295], ["Si", 0.125, 0.625, 0.295], ["Si", 0.375, 0.875, 0.295], ["Si", 0.625, 0.125, 0.295], ["Si", 0.875, 0.375, 0.295], ["Si", 0.625, 0.625, 0.295], ["Si", 0.875, 0.875, 0.295], ["Si", 0.0, 0.0, 0.2529], ["Si", 0.25, 0.25, 0.2529], ["Si", 0.0, 0.5, 0.2529], ["Si", 0.25, 0.75, 0.2529], ["Si", 0.5, 0.0, 0.2529], ["Si", 0.75, 0.25, 0.2529], ["Si", 0.5, 0.5, 0.2529], ["Si", 0.75, 0.75, 0.2529], ["Si", 0.125, 0.375, 0.2107], ["Si", 0.375, 0.125, 0.2107], ["Si", 0.125, 0.875, 0.2107], ["Si", 0.375, 0.625, 0.2107], ["Si", 0.625, 0.375, 0.2107], ["Si", 0.875, 0.125, 0.2107], ["Si", 0.625, 0.875, 0.2107], ["Si", 0.875, 0.625, 0.2107], ["Si", 0.0, 0.25, 0.1686], ["Si", 0.25, 0.0, 0.1686], ["Si", 0.0, 0.75, 0.1686], ["Si", 0.25, 0.5, 0.1686], ["Si", 0.5, 0.25, 0.1686], ["Si", 0.75, 0.0, 0.1686], ["Si", 0.5, 0.75, 0.1686], ["Si", 0.75, 0.5, 0.1686], ["Si", 0.125, 0.125, 0.1264], ["Si", 0.375, 0.375, 0.1264], ["Si", 0.125, 0.625, 0.1264], ["Si", 0.375, 0.875, 0.1264], ["Si", 0.625, 0.125, 0.1264], ["Si", 0.875, 0.375, 0.1264], ["Si", 0.625, 0.625, 0.1264], ["Si", 0.875, 0.875, 0.1264], ["Si", 0.9963, 0.0023, 0.0835], ["Si", 0.2488, 0.2517, 0.0837], ["Si", 0.9985, 0.5002, 0.083], ["Si", 0.256, 0.744, 0.0863], ["Si", 0.4993, 0.0008, 0.0843], ["Si", 0.7481, 0.251, 0.0831], ["Si", 0.5008, 0.4984, 0.0827], ["Si", 0.7514, 0.7521, 0.0824], ["Si", 0.1226, 0.3725, 0.0397], ["Si", 0.3736, 0.1265, 0.0428], ["Si", 0.128, 0.8677, 0.0485], ["Si", 0.3776, 0.6259, 0.0402], ["Si", 0.6231, 0.3738, 0.0386], ["Si", 0.8706, 0.128, 0.039], ["Si", 0.6239, 0.8798, 0.0406], ["Si", 0.8751, 0.6251, 0.0389], ["Si", 0.9678, 0.2802, 0.9975], ["Si", 0.253, 0.985, 0.007], ["Si", 0.0347, 0.7308, 0.0032], ["Si", 0.2344, 0.5163, 0.0002], ["Si", 0.5118, 0.2287, 0.9979], ["Si", 0.724, 0.0244, 0.9972], ["Si", 0.5199, 0.7361, 0.9988], ["Si", 0.7473, 0.4997, 0.9961], ["O", 0.4525, 0.8429, 0.6589], ["Zn", 0.1002, 0.3129, 0.6215], ["Zn", 0.1736, 0.6036, 0.5946], ["O", 0.9314, 0.3342, 0.6025], ["Ga", 0.0762, 0.8365, 0.7682], ["Ga", 0.5749, 0.1276, 0.7525], ["Zn", 0.429, 0.8649, 0.5964], ["O", 0.9585, 0.7156, 0.7555], ["Ga", 0.8325, 0.2842, 0.7317], ["Zn", 0.8017, 0.1068, 0.4896], ["O", 0.7906, 0.5512, 0.5349], ["O", 0.9934, 0.809, 0.9628], ["O", 0.7106, 0.1646, 0.8854], ["O", 0.4602, 0.2705, 0.9512], ["O", 0.8617, 0.0569, 0.6064], ["O", 0.135, 0.1293, 0.4367], ["O", 0.2398, 0.1904, 0.9102], ["O", 0.6967, 0.354, 0.8302], ["O", 0.347, 0.9012, 0.9811], ["Zn", 0.6316, 0.6116, 0.6769], ["O", 0.2031, 0.1288, 0.7444], ["O", 0.5409, 0.9168, 0.553], ["Ga", 0.9306, 0.5946, 0.6523], ["Ga", 0.3239, 0.3373, 0.9149], ["O", 0.8231, 0.8086, 0.5895], ["Zn", 0.976, 0.6403, 0.8439], ["Ga", 0.4873, 0.1156, 0.6497], ["Zn", 0.8304, 0.3833, 0.5412], ["O", 0.7799, 0.9122, 0.8506], ["Ga", 0.435, 0.6487, 0.8532], ["O", 0.1935, 0.7291, 0.4613], ["O", 0.1833, 0.5463, 0.7447], ["Zn", 0.1849, 0.5746, 0.9132], ["O", 0.9966, 0.2411, 0.9484], ["O", 0.1345, 0.6246, 0.9849], ["O", 0.7608, 0.7405, 0.9082], ["O", 0.6049, 0.0628, 0.8083], ["O", 0.4704, 0.5491, 0.6626], ["O", 0.9436, 0.999, 0.4626], ["Zn", 0.3903, 0.8935, 0.9248], ["O", 0.3959, 0.5457, 0.8077], ["Ga", 0.3844, 0.4175, 0.637], ["O", 0.9934, 0.5997, 0.5996], ["Ga", 0.9462, 0.1739, 0.5758], ["O", 0.0325, 0.5127, 0.4706], ["O", 0.2035, 0.7627, 0.7991], ["O", 0.4359, 0.4567, 0.5785], ["O", 0.2115, 0.4492, 0.6266], ["O", 0.6945, 0.3443, 0.5845], ["O", 0.8812, 0.223, 0.527], ["O", 0.4647, 0.981, 0.745], ["Ga", 0.3417, 0.0808, 0.7699], ["O", 0.6291, 0.6247, 0.9912], ["O", 0.4746, 0.2748, 0.6283], ["Ga", 0.5018, 0.8411, 0.7155], ["O", 0.9611, 0.1724, 0.7403], ["O", 0.5028, 0.2076, 0.5339], ["Zn", 0.7121, 0.9687, 0.5753], ["Ga", 0.5325, 0.3162, 0.5752], ["O", 0.2418, 0.9386, 0.8908], ["O", 0.8059, 0.6061, 0.8305], ["O", 0.7957, 0.2585, 0.6751], ["O", 0.3709, 0.8659, 0.4345], ["O", 0.2164, 0.4288, 0.8783], ["O", 0.8767, 0.3976, 0.9855], ["Ga", 0.836, 0.4441, 0.8187], ["Ga", 0.7864, 0.369, 0.631], ["O", 0.2894, 0.69, 0.8802], ["O", 0.1423, 0.2251, 0.8236], ["Ga", 0.1061, 0.1107, 0.9333], ["O", 0.6886, 0.2108, 0.4575], ["O", 0.6159, 0.1262, 0.9832], ["O", 0.5182, 0.9945, 0.8936], ["Ga", 0.2048, 0.0511, 0.61], ["Ga", 0.0116, 0.062, 0.6997], ["O", 0.8711, 0.4283, 0.7598], ["O", 0.0467, 0.9694, 0.803], ["O", 0.7609, 0.9583, 0.5185], ["Zn", 0.6456, 0.5612, 0.4999], ["Zn", 0.4179, 0.3573, 0.8108], ["Ga", 0.9364, 0.9697, 0.849], ["Ga", 0.1941, 0.815, 0.8573], ["Zn", 0.6221, 0.8273, 0.5085], ["O", 0.5091, 0.7593, 0.9475], ["O", 0.3541, 0.7011, 0.5984], ["O", 0.9972, 0.0574, 0.8939], ["O", 0.0915, 0.1785, 0.6672], ["O", 0.3463, 0.0112, 0.8208], ["Ga", 0.3045, 0.6405, 0.7696], ["O", 0.2295, 0.5897, 0.5375], ["O", 0.6229, 0.0566, 0.6203], ["Ga", 0.742, 0.0953, 0.6604], ["Ga", 0.4489, 0.0474, 0.5324], ["Zn", 0.7103, 0.7469, 0.8459], ["O", 0.2822, 0.4667, 0.9543], ["O", 0.4478, 0.3129, 0.8708], ["Ga", 0.922, 0.8988, 0.6258], ["Zn", 0.8844, 0.1997, 0.8947], ["O", 0.8905, 0.1373, 0.8251], ["O", 0.3346, 0.273, 0.4576], ["Ga", 0.1153, 0.6343, 0.4978], ["O", 0.5291, 0.7865, 0.8361], ["O", 0.3187, 0.0936, 0.6565], ["Zn", 0.8316, 0.7955, 0.7147], ["O", 0.002, 0.5934, 0.9064], ["Ga", 0.6368, 0.6452, 0.9308], ["O", 0.1449, 0.0589, 0.9832], ["Ga", 0.1858, 0.4978, 0.688], ["Zn", 0.5414, 0.1724, 0.9072], ["Zn", 0.9016, 0.4526, 0.9238], ["O", 0.7338, 0.4994, 0.9422], ["O", 0.596, 0.1145, 0.6948], ["O", 0.2081, 0.66, 0.6646], ["O", 0.3321, 0.0076, 0.5745], ["O", 0.2976, 0.3616, 0.6913], ["Zn", 0.1199, 0.8073, 0.6732], ["O", 0.3887, 0.7166, 0.7272], ["Zn", 0.7046, 0.9689, 0.9026], ["Ga", 0.0916, 0.3721, 0.8472], ["O", 0.5344, 0.4426, 0.4694], ["Ga", 0.9271, 0.7484, 0.9171], ["O", 0.0317, 0.5002, 0.8118], ["O", 0.5245, 0.6722, 0.5217], ["O", 0.4371, 0.2267, 0.7701], ["O", 0.7536, 0.7647, 0.4699], ["Ga", 0.0076, 0.5439, 0.753], ["O", 0.0953, 0.9256, 0.6273], ["O", 0.0908, 0.9182, 0.7182], ["O", 0.115, 0.1697, 0.583], ["O", 0.4852, 0.0342, 0.4747], ["Ga", 0.0338, 0.1405, 0.7906], ["O", 0.9938, 0.7344, 0.5218], ["O", 0.8632, 0.3756, 0.4368], ["O", 0.7777, 0.9725, 0.9547], ["O", 0.9358, 0.7592, 0.6663], ["Ga", 0.8864, 0.6718, 0.5608], ["O", 0.7728, 0.5268, 0.6536], ["O", 0.9284, 0.3652, 0.8693], ["Ga", 0.2401, 0.2027, 0.6947], ["Ga", 0.3754, 0.691, 0.6588], ["O", 0.8608, 0.9843, 0.6824], ["O", 0.0124, 0.5004, 0.6919], ["Zn", 0.5992, 0.4116, 0.8741], ["Zn", 0.8968, 0.8579, 0.4942], ["O", 0.6264, 0.6167, 0.432], ["Ga", 0.5034, 0.9573, 0.8369], ["Zn", 0.5051, 0.2588, 0.4738], ["O", 0.0166, 0.804, 0.8659], ["O", 0.6571, 0.7598, 0.7097], ["Ga", 0.7235, 0.1785, 0.8244], ["Ga", 0.398, 0.6048, 0.5512], ["O", 0.5491, 0.573, 0.8867], ["Zn", 0.2465, 0.0989, 0.8601], ["O", 0.7154, 0.2151, 0.7636]]}, "definitions": "The barrier for holes is the channel's valence edge less the insulator's, and that for electrons is the insulator's conduction edge less the channel's. By our own rule, the glass's valence edge passes over one filled level for every 20 anions, which in oxides usually puts it 0.2 to 0.7 eV under the highest, and with nitrogen can put it further. Its conduction edge passes over up to as many empty levels that are spread over fewer than ten atoms.", "notes_on_the_results": {"why_null": "Most of this design's stacks have no gap, so charge can cross their interfaces and pin the line-up. The mean barriers are left null, as are those of each stack with no gap."}, "run_times": ["r²SCAN and HSE06 on the channel's crystal in our DFT code (8 atoms): 26 s on 16 vCPUs (Intel Xeon).", "melt, quench and vibrations of the glass with PET-MAD, 6 runs (131 atoms): 2,308 to 2,856 s each on 4 vCPUs (AMD EPYC).", "r²SCAN relaxation of the glass in our DFT code, 6 runs (131 atoms): 234 to 1,365 s each on 16 vCPUs (AMD EPYC, Intel Xeon).", "levels of the glass in our DFT code, once with HSE06 and twice with dielectric-dependent PBE0, 6 runs (131 atoms): 646 to 1,236 s each on 16 vCPUs (Intel Xeon).", "melt and quench of the insulator on the channel with PET-MAD, 10 runs (242 atoms): 723 to 1,331 s each on 16 vCPUs (AMD EPYC, Intel Xeon).", "r²SCAN relaxation of the stack in our DFT code, 10 runs (242 atoms): 180 to 331 s each on 16 vCPUs (AMD EPYC, Intel Xeon)."]}